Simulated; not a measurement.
{"defect": "a vacancy of O", "place": "1.5 Å from the electrode's outer plane at interface 1", "stack": "amorphous SiO₂ between Pt(111) electrodes", "series": ["A vacancy of O, in a stack of amorphous SiO₂ between Pt(111) electrodes, by its depth", "A vacancy of O at the interface, for amorphous SiO₂ between electrodes, by the electrode"], "model": "The clean cell has 189 atoms and an area of 101 Å², with sides of 10.0 and 10.0 Å. It repeats the electrode and the oxide with no vacuum, so it's a shorted capacitor with two interfaces, whose outer planes of metal are 21.1 Å apart. The electrode is 5 atomic planes of fcc Pt(111). It has r²SCAN's lattice. The oxide has its exact formula, with no further oxygen for the electrode. The learned potential PET-MAD melted the oxide and cooled it over 19 ps to its bulk's density, with springs that kept the electrode whole, the silica fully bonded and the layers from mixing. r²SCAN took the lowest of 2 such stacks, tried 28 local disturbances on it (none of the last round lowered it by over 0.06 eV), and relaxed its atoms and period. It is one model, and a real interface has many structures. A barrier comes from a straight line through the oxide's inner potentials, extended towards the metal, though in a glass they can bend. ", "method": "Plane-wave PAW DFT, with waves that fade out about a cutoff of 510 eV and end at 561, a shifted 2×2×1 k-mesh and 0.2 eV of Gaussian smearing, extrapolated to none. The meta-GGA r²SCAN relaxed all the atoms. The screened hybrid HSE06, the meta-GGA LAK and the GGA PBEsol are single points on its structures. Each functional's last run had a search for lower electronic states, and a free spin unless a note says otherwise. A hybrid gives the oxide the widest gap of these, and is the least suited to the metal. The learned potential PET-MAD relaxed 12 starts at this site. r²SCAN relaxed 3 of the resulting forms. Before r²SCAN's lowest form was chosen, another learned potential relaxed 64 distortions of the best so far, which gave no new form to try. The lattice is the clean stack's. Every formation energy includes r²SCAN's step to a 4×4×1 mesh, which is −0.04 eV. The oxide's band edges are its bulk's in the same functional, lined up by the potential at its inner atoms. A glass's lie in the tails of its bands. The cell is neutral, so any charge on the defect comes from the electrodes, whose Fermi level sets it. Every value is for this cell's 9.9 × 10¹³ defects per cm², with no correction to a lone defect. Inside the oxide that density favours smaller charges, lowers a positive defect's levels and raises a negative one's. No value has vibrations or temperature.", "known_errors": "Against 10 measured barriers for electrons, in stacks with stoichiometric interfaces, HSE06 was 1.34 eV off on average (42% of their size), mostly too low. That failed our check, as it did no better between like cases than predicting no change. Against 8 measured barriers for electrons, in stacks with oxidised interfaces, HSE06 was 0.80 eV off on average (25% of their size), mostly too low. That failed our check, as it did no better between like cases than predicting no change. A defect's shift of the barrier had the measured sign in 9 of 9 cases in HSE06, as a median over sites, though 7 of those medians were under 0.1 eV. No formation energy or size of a shift was checked. Where this model's barriers differ from a real gate's, a defect inside the oxide can take another charge there, and its energy differs by about its charge times that. In r²SCAN, doubling the cell's area (at one k-point) lowered the formation energies of charged defects inside the oxide by 0.07 to 0.21 eV in HfO₂ (four cases, averaging 3.5% of their mean size) and by 0.4 to 0.5 eV in SiO₂ (three, 23%). It moved two in amorphous Al₂O₃ by −0.1 and +0.7 eV, the second of which had rebuilt the small cell's glass, and two at an interface by up to 0.06 eV. A harder search, from other random starts, agreed within 0.02 eV in 22 of 23 sampled cases, and lowered one O vacancy in a glass by 1.4 eV (23%). Both used only PET-MAD. Further starts from another learned potential lowered 5 of 50 cases by over 0.1 eV, by a median of 0.4 eV (19%) and up to 4.8, and the method says whether this case had those. No search annealed, so a lower form can still be missed, above all in a glass.", "notes": ["In r²SCAN the bonding also changed over 5 Å from the defect (Pt2–O132 and Pt5–O186), which is particular to this model, and the bands' shifts include that dipole.", "With a free spin HSE06 makes a false magnet of this electrode (0.54 μB on its average atom), so its values here have no spin.", "With a free spin LAK makes a false magnet of this electrode (0.50 μB on its average atom), so its values here have no spin."], "conventions": "A formation energy exchanges atoms with O₂ molecules. Edges and peaks count from the Fermi level, and the near atoms' places from the defect, with z rising through the oxide from interface 1 to 2. The barrier runs from the Fermi level to the oxide's conduction edge. The bands' shift fades towards a far electrode because the two are shorted. The barrier's shift follows that of the bands back to the nearer interface, and a positive one raises the electrode's effective work function. A peak is one in the density of Kohn–Sham states on the oxide's atoms near the defect, between −5 and +2.8 eV, and isn't a charge transition level. An orbital of both spins that lay wholly on those atoms would count as two states. The energy of moving this site's O atom elsewhere is the vacancy's formation energy plus that of the O in its new place, in a separate cell with r²SCAN's structure, so the two don't interact. A negative scavenging energy means that the electrode's interior would take it. An O that is added at the interface often takes another's site and pushes that one along it or into the oxide, so its energy depends on this model's structure.", "the_site_in_the_clean_stack_in_r²SCAN": [{"atom": "O137", "bonds_angstrom": ["Si 1.63", "Pt 2.17", "Pt 2.24"], "bader_charge": -1.33}], "formation_energy_eV": {"HSE06": 1.59, "LAK": 1.44, "r²SCAN": 1.77, "PBEsol": 1.82}, "scavenging_energies_eV": {"between the electrode's inner atoms": {"HSE06": 2.27, "LAK": 1.99, "r²SCAN": 2.53, "PBEsol": 2.83}}, "electron_barrier_of_the_clean_interface_eV": {"HSE06": 3.89, "LAK": 3.2, "r²SCAN": 3.5, "PBEsol": 3.14}, "shift_of_that_barrier_eV": {"HSE06": 0.07, "LAK": 0.06, "r²SCAN": 0.07, "PBEsol": 0.08}, "agreement_of_the_functionals": {"formation_energy": "the same sign in all, with a spread of 0.38 eV, or 23% of its mean size", "shift_of_the_barrier": "the same sign in all, with a spread of 0.02 eV, or 29% of its mean size"}, "relaxed_structure": {"r²SCAN": {"bonds_angstrom": {"Si109": {"O126": 1.64, "O165": 1.64, "O147": 1.65, "Pt72": 2.33}, "Pt72": {"Si109": 2.33, "Pt69": 2.7, "Pt73": 2.72, "Pt61": 2.8, "Pt68": 2.81, "Pt75": 2.84, "Pt71": 2.92, "Pt55": 3.1, "Pt59": 3.11}, "Pt69": {"Pt72": 2.7, "Pt68": 2.72, "Pt66": 2.72, "Pt55": 2.73, "Pt73": 2.78, "Pt52": 2.79, "Pt70": 2.82, "Pt65": 2.84, "Pt56": 2.87}}, "distances_across_the_vacancy_angstrom": {"Pt72–Pt69": {"now": 2.7, "clean": 2.85}, "Si109–Pt72": {"now": 2.33, "clean": 3.22}, "Si109–Pt69": {"now": 3.85, "clean": 3.68}}, "new_bonds_between_host_atoms_angstrom": {"Pt2–O132": 2.19, "Pt72–Si109": 2.33}, "broken_bonds_angstrom": {"Pt5–O186": 2.98, "Pt58–Pt72": 3.14}, "largest_move_of_a_host_atom_angstrom": {"within 5 Å": 0.85, "beyond": 0.66}, "near_atoms_angstrom": {"Pt72": [0.29, -0.95, -0.97], "Si109": [0.32, -0.91, 1.35], "Pt69": [-1.61, 0.9, -1.44], "O165": [-1.0, -0.31, 2.12], "Pt73": [1.07, 1.61, -1.45], "O126": [1.69, -0.28, 2.0], "O147": [0.44, -2.52, 1.71], "Pt68": [-2.38, -1.71, -1.4], "Pt61": [3.0, -0.4, -1.43], "Si103": [0.96, -3.62, 0.63], "Pt55": [-1.19, -0.61, -3.67], "Si104": [-2.09, -0.32, 3.32], "Pt75": [2.22, -3.01, -1.23], "Pt59": [1.45, 0.04, -3.69], "Pt71": [-0.45, -3.77, -1.19], "Pt70": [-0.86, 3.62, -1.52], "Si129": [2.46, -0.01, 3.41], "Pt56": [-0.46, 2.1, -3.78], "Pt65": [-4.37, 0.2, -1.5], "Pt66": [-3.56, 2.81, -1.54], "Pt52": [-3.16, 1.4, -3.72]}}}, "other_minima_without_the_electronic_search": {"r²SCAN": [{"eV_higher": 1.04}]}, "electrons": {"HSE06": {"oxide_edges_nearest_the_defect_in_the_clean_stack_eV": {"valence": -3.58, "conduction": 3.89}, "those_edges_as_the_layer_of_defects_shifts_them_eV": {"valence": -3.53, "conduction": 3.95}, "peaks_that_it_adds_in_that_gap": "none found", "bader_electrons_gained_by_the_electrode": 1.06, "bader_charges": {"Si109": 3.09, "Pt72": -0.57, "Pt69": -0.03}, "their_changes_from_the_clean_stack": {"Si109": -0.24, "Pt72": -0.72, "Pt69": -0.19}, "shift_of_the_oxide's_bands_eV_by_distance_from_that_interface": {"5 Å": 0.06, "8 Å": 0.04, "11 Å": 0.03, "14 Å": 0.02, "17 Å": -0.01}}, "LAK": {"oxide_edges_nearest_the_defect_in_the_clean_stack_eV": {"valence": -3.02, "conduction": 3.2}, "those_edges_as_the_layer_of_defects_shifts_them_eV": {"valence": -2.98, "conduction": 3.24}, "peaks_that_it_adds_in_that_gap": "none found", "bader_electrons_gained_by_the_electrode": 1.11, "bader_charges": {"Si109": 3.15, "Pt72": -0.59, "Pt69": -0.03}, "their_changes_from_the_clean_stack": {"Si109": -0.23, "Pt72": -0.74, "Pt69": -0.18}, "shift_of_the_oxide's_bands_eV_by_distance_from_that_interface": {"5 Å": 0.05, "8 Å": 0.04, "11 Å": 0.02, "14 Å": 0.02, "17 Å": 0.0}}, "r²SCAN": {"oxide_edges_nearest_the_defect_in_the_clean_stack_eV": {"valence": -2.86, "conduction": 3.5}, "those_edges_as_the_layer_of_defects_shifts_them_eV": {"valence": -2.81, "conduction": 3.56}, "peaks_that_it_adds_in_that_gap": "none found", "bader_electrons_gained_by_the_electrode": 1.07, "bader_charges": {"Si109": 3.1, "Pt72": -0.59, "Pt69": -0.03}, "their_changes_from_the_clean_stack": {"Si109": -0.25, "Pt72": -0.73, "Pt69": -0.18}, "spin_on_the_near_atoms_muB": 0.0, "shift_of_the_oxide's_bands_eV_by_distance_from_that_interface": {"5 Å": 0.06, "8 Å": 0.04, "11 Å": 0.03, "14 Å": 0.02, "17 Å": 0.0}}, "PBEsol": {"oxide_edges_nearest_the_defect_in_the_clean_stack_eV": {"valence": -2.49, "conduction": 3.14}, "those_edges_as_the_layer_of_defects_shifts_them_eV": {"valence": -2.43, "conduction": 3.2}, "peaks_that_it_adds_in_that_gap": "none found", "bader_electrons_gained_by_the_electrode": 0.96, "bader_charges": {"Si109": 2.97, "Pt72": -0.54, "Pt69": -0.02}, "their_changes_from_the_clean_stack": {"Si109": -0.28, "Pt72": -0.67, "Pt69": -0.16}, "spin_on_the_near_atoms_muB": 0.0, "shift_of_the_oxide's_bands_eV_by_distance_from_that_interface": {"5 Å": 0.07, "8 Å": 0.05, "11 Å": 0.03, "14 Å": 0.02, "17 Å": -0.01}}}, "run_times": ["search of the defect's forms with the learned potential PET-MAD, 3 runs (188 to 190 atoms): 183 to 265 s each on 16 vCPUs (AMD EPYC, Intel Xeon).", "relaxation with r²SCAN, 19 runs (188 to 190 atoms): 81 to 647 s each on 16 vCPUs (AMD EPYC, Intel Xeon, Intel Xeon 6975P-C).", "single point with r²SCAN, 4 runs (188 to 190 atoms): 661 to 3,543 s each on 16 vCPUs (AMD EPYC, AMD EPYC 9R45, Intel Xeon).", "relaxations with a learned potential, and not DFT, 3 runs (188 to 190 atoms): 5 to 11 s each on one shared H100.", "single point with r²SCAN, 3 runs (188 to 190 atoms): 101 to 224 s each on 32 vCPUs (AMD EPYC, AMD EPYC 9755).", "single point with HSE06, 3 runs (189 to 190 atoms): 49 to 254 s each on one H200.", "single point with HSE06, 2 runs (188 to 190 atoms): 51 to 52 s each on one H100.", "single point with LAK, 4 runs (188 to 190 atoms): 237 to 2,340 s each on 16 vCPUs (AMD EPYC, AMD EPYC 9755).", "single point with PBEsol, 2 runs (189 to 190 atoms): 402 to 429 s each on 16 vCPUs (AMD EPYC).", "single point with PBEsol, 2 runs (188 to 190 atoms): 19 to 22 s each on one H100.", "survey of an interstitial's places with the learned potential PET-MAD, 2 runs (190 atoms): 55 to 112 s each on 16 vCPUs (AMD EPYC, Intel Xeon).", "single point with r²SCAN (190 atoms): 12 s on one H100.", "single point with LAK (190 atoms): 20 s on one H100.", "relaxation with r²SCAN (189 atoms): 16 s on one H100."]}